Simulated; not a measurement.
{"formula": "YCu3(OH)6Cl3", "space_group": "P-3m1", "property": "magnetic ground state among collinear orders", "method": {"name": "r²SCAN+U (U = 3 eV on Cu)", "program": "dft", "known_error": "It can choose the wrong order, or give one to a crystal that really has none, and on three antiferromagnets of divalent Cu in our tests, r²SCAN with a U made the strongest coupling 1.3 to 1.9 times the measured one. Its competing phases and elements may have used one too. Put on one zero, their energies agreed within 0.13 meV per atom in nine of ten, but about one magnetic run in fifty ended in another state."}, "notes": ["The moments are spins alone, and a site's is that within a sphere whose radius is about 0.4 of its atom's shortest bond.", "In our tests on ten oxides and oxychlorides of divalent Cu, the gap in r²SCAN with a U missed measured ones by 0.4 eV on average, and was from 1.0 too narrow to 0.4 too wide."], "caution": "Some of these results are doubtful; see the notes after them.", "structure": {"cell": {"a": 6.767, "c": 5.597}, "sites": [["Y", "1a", 0, 0, 0], ["Cu", "3e", 0.5, 0, 0], ["O", "6i", 0.191, 0.809, 0.1335], ["H", "6i", 0.2058, 0.7942, 0.3048], ["Cl", "1b", 0, 0, 0.5], ["Cl", "2d", "1/3", "2/3", 0.6342]], "relaxed_in": "r²SCAN+U (U = 3 eV on Cu)", "starting_structure": "a calculated one from the Open Quantum Materials Database"}, "values": {"magnetic_order": "antiferromagnetic", "kind_of_order_is_decided_in_this_method": false, "net_moment_μB_per_formula_unit": 0.0, "site_moments_μB": {"Cu": [0.72, -0.72], "O": [0.06, -0.06, 0.0]}, "list_of_orders": [{"order": "spins opposed in 2/3 of the Cu–Cu pairs at 3.38 Å, all at 5.60 Å and 2/3 at 5.86 Å", "energy_meV_per_magnetic_atom": -6.2}, {"order": "spins opposed in 2/3 of the Cu–Cu pairs at 3.38 Å, none at 5.60 Å and 2/3 at 5.86 Å", "energy_meV_per_magnetic_atom": -6.2}, {"order": "the ground state's order (spins opposed in 2/3 of the Cu–Cu pairs at 3.38 Å, all at 5.60 Å and 1/3 at 5.86 Å)", "energy_meV_per_magnetic_atom": -6.1}, {"order": "spins opposed in 2/3 of the Cu–Cu pairs at 3.38 Å, none at 5.60 Å and 1/3 at 5.86 Å", "energy_meV_per_magnetic_atom": -6.1}, {"order": "parallel spins", "energy_meV_per_magnetic_atom": 0}]}, "ground_state": {"method": "r²SCAN+U", "program": "dft", "energy_above_hull_meV_per_atom": 0}, "notes_on_the_results": {"notes": ["By their coarse meshes of k-points, the list's energies can be several meV off.", "The magnetic order is undecided, since the lowest states are too close to rank with confidence. One of them has a net moment of 1.0 μB per formula unit, and the values are for another. Spins are opposed in 2/3 of the Cu–Cu pairs at 3.38 Å.", "This is the lowest state found from nine collinear starts. The list's distances and energies, per Cu, are from rougher runs with fewer k-points, on the structure relaxed from parallel spins. With the two compared states relaxed and with the full k-points, this state lies 6.9 meV per Cu below parallel spins. The order that is lowest in the list has no final run to set against this one, so the pattern of the opposed spins is in doubt. The gap depends on the order: in r²SCAN+U and on the same k-points, another state, with a net moment of 1.0 μB per formula unit, has a gap that is 0.14 eV narrower. The list leaves out further states, from −3.2 up.", "In its magnetic order, a distortion shifts atoms by up to 0.02 Å, which is averaged out in the structure that is given.", "The electrons with a U may settle in several states, and this is the lowest that a search found in this cell."]}}